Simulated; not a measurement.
{"formula": "Ti3AlC", "space_group": "Pm-3m", "property": "vacancy", "of": {"defect": "Ti vacancy", "charge": 0}, "method": {"name": "r²SCAN supercell, relaxed in a fixed cell", "program": "dft", "known_error": "In 25 pure metals the vacancy's energy was 0.3 eV from the measured one on average and up to 1.1 eV off; no alloy or metallic compound was checked, and of magnetic compounds only two oxides, whose O vacancies were 0.3 and 0.9 eV too high."}, "notes": ["It is in a supercell of 50 atoms that repeats every 9.3 Å.", "In the compound the chemical potential of Ti is at most its element's, and wherever it is lower, the vacancy costs less by as much."], "structure": {"cell": {"a": 4.167}, "sites": [["Ti", "3c", 0, 0.5, 0.5], ["Al", "1a", 0, 0, 0], ["C", "1b", 0.5, 0.5, 0.5]], "relaxed_in": "r²SCAN", "starting_structure": "a calculated one from the Materials Project"}, "values": {"formation_energy_with_its_atom_put_in_its_element_eV": 2.97, "the_same_with_no_atom_moved_eV": 3.22, "element_as": "ω-Ti (space group P6/mmm, lower in r²SCAN than its usual form)", "change_of_net_moment_muB": 0.0}, "ground_state": {"method": "r²SCAN", "program": "dft", "energy_above_hull_meV_per_atom": 0, "magnetic_order": "none"}, "notes_on_the_results": {"notes": ["Relaxing moves the nearest atoms: 2 C by 0.06 Å inwards on average.", "A learned potential (PET-OMat) gave DFT its first guess, and found no other low minimum by pushing the atoms around this vacancy."]}, "run_times": {"this_property": ["The learned potential PET-OMat, relaxations of a supercell with a vacancy (49 atoms, 1 defect position): 24 s on 16 vCPUs (AMD EPYC).", "r²SCAN relaxation in a fixed cell, 2 runs (3×3×3 k-mesh, 4 steps): 63 s (50 atoms) and 2.8 min (49 atoms) on 16 vCPUs (AMD EPYC).", "r²SCAN single point, 5 runs: from 12 s (5 atoms, 2,400 k-points) to 2.8 min (49 atoms, 240 k-points) on 16 vCPUs (AMD EPYC), summing to 6.5 min.", "r²SCAN single point (5 atoms, 270 k-points): 5 s on 4 vCPUs (AMD EPYC).", "Together these used 2.9 vCPU-hours.", "Its runs, timed or not, include those on the perfect crystal, but not any shared ones behind its element's energy."]}}